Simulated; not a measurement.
{"fragment": "Ti(CH3CH(CH3)O)", "formula": "TiC3H7O", "face": "Ti₅Si₃(0001)", "about": "Part of a network of reactions for the thermal atomic layer deposition of Ti5Si3 on itself. The slab was cut from the crystal at rev-vdW-DF2's lattice (a = 7.444, c = 5.105 Å), and is 7.7 Å thick, with its lowest 53% of atoms held and Si and Ti outermost. In rev-vdW-DF2 it had the lowest surface energy of 13 endings of 3 low-index faces that aren't polar, each in its smallest cell, at chemical potentials midway between those of the film's equilibria with its two neighbouring solids. It's a magnet in rev-vdW-DF2, with up to 0.3 μB on an atom, and the learned potentials that proposed its structures take no spin. In rev-vdW-DF2's tests of this slab with Cl, CO and an adatom, a finer k-mesh than the energies' moved an energy of adsorption by up to 0.005 eV (0.2%), and more held layers by 0.08 eV (3.8%), where the percentages are of those energies' mean size. The moments lie in the slab's held underside, and the calculated crystal has none. They vary by a few μB a cell with the method and the k-mesh, at little cost in energy. r²SCAN+rVV10 would make the clean slab a stronger magnet, and 10 meV an atom lower than without spin, but that state isn't used.", "method": "Plane-wave PAW DFT. rev-vdW-DF2 made the structures and vibrations, from starts that learned potentials proposed, and r²SCAN+rVV10, optB88-vdW and RPBE are single points on those structures. optB88-vdW is close kin to rev-vdW-DF2, so their agreement shows little, and RPBE has no dispersion, so it binds large fragments too weakly. A star marks what is adsorbed. Each fragment is alone in its cell on a clean face, where a film that grows is crowded and rough. Energies are electronic, with no zero-point energy unless they say so. The slab is Ti54Si36, with its lowest 48 atoms held, in a cell of 1.44 nm² by 25 Å, with a dipole correction. Its k-mesh is 2×2 shifted for structures and 3×3 shifted for energies, which are extrapolated from a Gaussian smearing of 0.2 eV. Each energy had a search for lower electronic states. rev-vdW-DF2's also tested for a magnet, and the other methods have spin only where it found one. Free molecules and solids were relaxed in rev-vdW-DF2 too, in cells and meshes of their own, and each method has one cutoff for them and the slab. Atoms count as bonded within 1.22 times the sum of their covalent radii plus 0.1 Å, and hollows of different stacking aren't told apart. Wavenumbers are with the slab held still, so by the reduced mass the stretch of a bond to one of its atoms is too low, by up to about half where that atom is much the lighter.", "search": "The learned potential PET-MAD relaxed 112 starts, which were made by docking it at random sites. It then tried 96 changes to the lowest. Another learned potential relaxed 144 more starts. DFT relaxed 5 of the proposed structures.", "known_errors": ["Against 9 binding energies of H, O and small molecules on Ru, Rh and Ir, derived from measurements, the mean absolute error was 0.33 eV (29% of the mean size) in rev-vdW-DF2, 0.49 (43%) in r²SCAN+rVV10, 0.33 (29%) in optB88-vdW and 0.29 (25%) in RPBE. In rev-vdW-DF2, all of them were too strong. RPBE's error is mostly that of NH₃ and two alkanes, which it binds too weakly or not at all. In rev-vdW-DF2, 7 differences between them of over 0.2 eV (0.61 on average) were 25% off, and 100% had the right sign. So rev-vdW-DF2 missed our pass mark (0.2 eV and 25%, with differences under 50% off and 85% right in sign). Trends between faces are barely tested. No measured case had a halogen, a precursor or a large ligand, or was on Mo or a compound.", "In all 26 whole reactions that were checked against tabulated enthalpies (of metal halides, carbonyls and RuO₄), all four methods put the way from the gaseous precursor to the film too far uphill, by a mean 1.6 to 1.9 eV a molecule (47% to 57% of the mean size). Their spread doesn't show this error, and how it's shared among the steps is unknown.", "A random 75 early fragments were searched again, about three times as hard and from another seed. In rev-vdW-DF2 that found a state over 0.1 eV lower (3% of a mean formation energy) in 6 of them, by at most 0.8 eV. The larger ones among them had had about 50 to 65 starts on PET-MAD, where later ones have 112."], "formation_energy_eV": {"reaction": "Ti(solid) + 3 CH4(g) + H2O(g) → Ti(CH3CH(CH3)O)* + 3.5 H2(g)", "rev-vdW-DF2": -0.23, "r²SCAN+rVV10": -0.11, "optB88-vdW": -0.31, "RPBE": 1.04, "range": "1.35 eV, 320% of their mean size (0.20 eV without RPBE)", "signs": "differ, but only by RPBE's"}, "in_rev-vdW-DF2": {"bonded": "Ti to 3 Si and 4 Ti; O to 1 Ti", "bonds_to_the_slab_Å": {"Ti1–Ti(s)": [2.55, 2.87, 3.27, 3.27], "Ti1–Si(s)": [2.59, 2.64, 2.68], "O12–Ti(s)": [2.02]}, "own_bonds_Å": {"C2–C6": 1.52, "C6–C8": 1.52, "Ti1–O12": 2.02, "C6–O12": 1.45}, "bader_charge_e": "not given, as its basins were doubtful", "work_function_eV": {"clean": 4.54, "with_it": 3.83}, "d_band_centre_of_the_bonded_atoms_when_clean_eV": 1.02, "moment_of_the_cell_μB": {"clean": 2.07, "with_it": 2.98}, "largest_move_of_a_slab_atom_Å": 0.28, "wavenumbers_cm-1": "57 66 83 146 154 167 200 226 241 286 303 390 502 522 813 894 907 916 1079 1119 1146 1298 1316 1340 1359 1416 1429 1444 1459 2827 2884 2941 2950 3008 3014 3016", "poses_and_their_eV_above_it_on_the_structures_mesh": [["Ti to 3 Si and 4 Ti; O to 1 Ti", 0.0], ["Ti to 3 Si and 4 Ti; O to 1 Ti", 0.04], ["Ti to 3 Si and 4 Ti; O to 1 Ti", 0.12], ["Ti to 3 Si and 4 Ti", 0.24]], "structure_Å": "Ti1 0.00 0.00 1.26; C2 -0.27 1.54 3.72; H3 -0.08 2.27 4.51; H4 0.60 1.60 3.04; H5 -0.32 0.54 4.18; C6 -1.57 1.84 2.98; H7 -1.48 2.82 2.47; C8 -2.80 1.82 3.87; H9 -2.72 2.59 4.64; H10 -2.90 0.84 4.36; H11 -3.70 2.01 3.27; O12 -1.71 0.84 1.94; Ti(s) 0.18 -0.05 -1.28; Ti(s) 2.32 1.77 -0.21; Ti(s) 0.69 -2.85 -0.20; Ti(s) -2.45 0.88 0.07; Si(s) 2.28 -0.87 0.14; Si(s) -1.61 -1.54 -0.06; Si(s) -0.14 2.25 -0.12"}, "doubts": ["Some of these results are doubtful; see the notes after them."], "notes_on_the_results": {"doubts": ["It has no spin in r²SCAN+rVV10, which would make the slab a stronger magnet. Its energy includes rev-vdW-DF2's change with spin less the clean slab's, of -0.05 eV.", "It had the program's warning on its electronic state: unconfirmed state."]}, "run_times": ["a search for a fragment's poses with the learned potential PET-MAD (102 atoms): 1,074 s on 16 vCPUs (Intel Xeon).", "relaxations with a learned potential, and not DFT (102 atoms): 16 s on one shared H100.", "rev-vdW-DF2 relaxation of a slab, 6 runs (90 to 102 atoms): 360 to 1,330 s each on 16 vCPUs (AMD EPYC, Intel Xeon).", "rev-vdW-DF2 single point on a slab, with a search for lower electronic states, 4 runs (90 to 102 atoms): 38 to 9,352 s each on 16 vCPUs (AMD EPYC, Intel Xeon).", "r²SCAN+rVV10 single point on a slab, with a search for lower electronic states, 2 runs (90 to 102 atoms): 334 to 395 s each on 16 vCPUs (Intel Xeon).", "optB88-vdW single point on a slab, with a search for lower electronic states (90 atoms): 889 s on 16 vCPUs (AMD EPYC).", "RPBE single point on a slab, with a search for lower electronic states (90 atoms): 1,175 s on 16 vCPUs (AMD EPYC).", "rev-vdW-DF2 single point on a slab, with a search for lower electronic states (102 atoms): 980 s on 32 vCPUs (AMD EPYC).", "rev-vdW-DF2 force constants of an adsorbate by finite differences in the DFT code, 2 runs (102 atoms): 1,322 to 1,377 s each on 16 vCPUs (AMD EPYC).", "optB88-vdW single point on a slab, with a search for lower electronic states (102 atoms): 657 s on 32 vCPUs (AMD EPYC).", "RPBE single point on a slab, with a search for lower electronic states (102 atoms): 1,003 s on 32 vCPUs (Intel Xeon)."]}